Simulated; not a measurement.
{"formula": "Li8InO6", "space_group": "R-3", "property": "magnetocrystalline anisotropy and orbital moments", "method": {"name": "r²SCAN with spin–orbit coupling, by second variation with a local stand-in for r²SCAN's exchange–correlation kernel in the spins' response", "program": "dft", "known_error": "On 20 ferromagnetic metals in our tests, given their measured structures and orders, it had the measured easy direction for 15 and the anisotropy constant within a factor of two for 10, but another order can reverse its sign."}, "notes": ["These values belong to the calculated collinear order, which may well not be the real one, and another order would have others.", "The finest k-mesh has 2,744 points, with 83 empty bands and a smearing of 0.1 eV."], "caution": "The crystal's structure or ground state is in some doubt; see the notes after the results.", "values": {"anisotropy_constant_MJ_per_m3": null}, "structure": {"cell": {"a": 5.475, "c": 15.5}, "sites": [["Li", "6c", 0, 0, 0.3454], ["Li", "18f", 0.0169, 0.3655, 0.8795], ["In", "3a", 0, 0, 0], ["O", "18f", 0.0086, 0.3548, 0.7502]], "relaxed_in": "r²SCAN", "starting_structure": "a calculated one from the Open Quantum Materials Database"}, "ground_state": {"method": "r²SCAN", "program": "dft", "energy_above_hull_meV_per_atom": 59, "magnetic_order": "ferromagnetic", "kind_of_order_is_decided_in_this_method": false}, "notes_on_the_results": {"notes": ["None of the figures below is given as a value, since it is an oxide or a halide that comes out as a metal, which is often false and then spoils the anisotropy.", "Spin–orbit coupling is added to the collinear state by second variation. In r²SCAN the spin moments within atomic spheres are O 0.15 μB. The net spin moment gives μ₀M = 0.09 T.", "The easy axis comes out as c. Spins at right angles to it, along a, cost 0.0010 meV per magnetic atom more, so K = 0.0070 MJ/m³, to within about 0.0033 from the k-points and their smearing.", "Orbital moments within atomic spheres are all under 0.002 μB.", "The remaining notes are on the crystal's structure and ground state.", "DFT often gives a metal weak moments that the real one lacks, so this one's may not be real.", "The ground state's Fermi level lies about 0.2 eV below a gap of about 4.9 eV, with 1 hole between them for every 15 atoms. The crystal's carriers and moments are those of holes in its anions' p bands. A functional without exact exchange spreads such holes too far, and so can a hybrid on the same symmetric structure. A real crystal would probably trap them, on single anions or in bonds between two, and not be a magnetic metal."]}, "run_times": {"this_property": ["r²SCAN single point with force-theorem magnetic anisotropy, 2 runs (15 atoms, 7×7×7 k-mesh, spin-polarised): 36 s and 74 s (14×14×14 k-mesh for the non-self-consistent bands) on 16 vCPUs (Intel Xeon).", "pymatgen, Ewald sums of magnetic dipoles: 1 s on 4 vCPUs (AMD EPYC).", "Together these used 29 vCPU-minutes."]}}